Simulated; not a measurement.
{"material": "amorphous Y₀.₆Si₀.₄O₁.₂₄N₀.₃₁ on 4H-SiC", "family": "amorphous insulators on GaN and silicon carbide", "design": {"channel": "4H-SiC", "host": "Y", "guest": "Si", "share": 0.4, "nitrogen": 0.2}, "what": "one periodic stack of amorphous Y₀.₆Si₀.₄O₁.₂₄N₀.₃₁ and 4H-SiC(0001), with two interfaces", "formula": "Y24C120H24N14O59Si136", "method": "Quenched from the melt with the learned potential PET-MAD, and partly relaxed in r²SCAN with the channel's inner planes held. The barriers use this stack's line-up, HSE06 edges for the channel, and dielectric-dependent PBE0 edges for the vibrating glass. The channel is two mirrored halves, whose backs are capped with hydrogen and face each other across a gap.", "check_against_measurements": {"summary": "Barriers for holes were compared with 18 photoemission values from three groups, mostly of simple oxides on GaN. A change of insulator within one group's values was 0.63 eV off, against 1.03 eV for predicting no change, but among the metal oxides alone it was hardly better than predicting no change. Barriers for electrons failed the same check (1.6 eV off, no better than no change), and oxynitrides, the interface's own dipole and the other properties are unchecked.", "properties": {"barrier for holes": {"bar": "missed, with an error in a change of 0.63 eV, where 0.5 was allowed and predicting no change gives 1.03", "least_change_taken_as_resolved": "0.65 eV"}}, "failed": {"barrier for electrons": "an error in a change of 1.63 eV, against a bar of 0.50 and 1.60 for predicting no change"}}, "known_limit": "Against 12 measured cases on GaN and SiC, ten of this method's conduction edges were within about 0.8 eV, as often high as low. MgO's was about 3 eV too low, and that of an oxide of Al and Ti 1.5 eV too high. So a change in the barrier for electrons between insulators was no better than predicting none.", "caveats": ["By our own rule, a cell is partly crystallised if its cations' strongest Bragg peak is over half a perfect crystal's. Glassy ones have 0.15 to 0.4 of it, and some lie between.", "The hybrid's gaps of these glasses can miss those of real films by about 2 eV either way. Silica's is 9.9 eV against a measured 8.9 (Afanas'ev and Stesmans, 2000), and MgO's barriers on GaN are 2.3 eV for holes and 0.1 for electrons, against a measured 1.2 and 2.8 (Supardan and colleagues, 2019)."], "quench_ps": 13.8, "partly_crystallised": false, "strongest_bragg_peak_of_the_cations": 0.202, "barriers_ev": {"electrons": 0.135, "holes": 2.22}, "r2scan_gap_at_one_k_point_ev": 1.987, "largest_force_left_ev_angstrom": 0.385, "structure_from_learned_potential": {"lattice_angstrom": [[9.228, 5.328, 0.0], [-9.228, 5.328, 0.0], [0.0, 0.0, 45.49]], "sites_fractional": [["Si", 0.0008, 0.4955, 0.6009], ["Si", 0.1644, 0.8287, 0.6038], ["Si", 0.9939, 0.9911, 0.603], ["Si", 0.1648, 0.3323, 0.6043], ["Si", 0.3305, 0.6619, 0.6006], ["Si", 0.3322, 0.1608, 0.6035], ["Si", 0.4928, 0.4954, 0.6026], ["Si", 0.6631, 0.8285, 0.6052], ["Si", 0.4961, 0.9934, 0.6022], ["Si", 0.6619, 0.331, 0.6043], ["Si", 0.8309, 0.6623, 0.603], ["Si", 0.8291, 0.1632, 0.6022], ["C", 0.1639, 0.664, 0.5878], ["C", 0.3305, 0.9952, 0.5889], ["C", 0.1632, 0.1619, 0.5909], ["C", 0.3283, 0.4946, 0.5877], ["C", 0.5004, 0.8301, 0.5886], ["C", 0.4965, 0.3291, 0.5891], ["C", 0.6643, 0.6636, 0.5895], ["C", 0.83, 0.9956, 0.5897], ["C", 0.6626, 0.1644, 0.5893], ["C", 0.8314, 0.4955, 0.5896], ["C", 0.9976, 0.829, 0.589], ["C", 0.9976, 0.3282, 0.5884], ["Si", 0.1661, 0.6666, 0.5468], ["Si", 0.3327, 0.9991, 0.5474], ["Si", 0.1661, 0.166, 0.548], ["Si", 0.3323, 0.4987, 0.5469], ["Si", 0.5008, 0.8329, 0.5472], ["Si", 0.4994, 0.3324, 0.5475], ["Si", 0.6662, 0.6666, 0.5478], ["Si", 0.8325, 0.9988, 0.5476], ["Si", 0.6658, 0.1666, 0.5475], ["Si", 0.8325, 0.4991, 0.5475], ["Si", 0.9996, 0.8327, 0.5474], ["Si", 0.9999, 0.3325, 0.547], ["C", 0.1667, 0.5, 0.5334], ["C", 0.3333, 0.8333, 0.5334], ["C", 0.1667, 1.0, 0.5334], ["C", 0.3333, 0.3333, 0.5334], ["C", 0.5, 0.6667, 0.5334], ["C", 0.5, 0.1667, 0.5334], ["C", 0.6667, 0.5, 0.5334], ["C", 0.8333, 0.8333, 0.5334], ["C", 0.6667, 1.0, 0.5334], ["C", 0.8333, 0.3333, 0.5334], ["C", 0.0, 0.6667, 0.5334], ["C", 0.0, 0.1667, 0.5334], ["Si", 0.1667, 0.5, 0.4917], ["Si", 0.3333, 0.8333, 0.4917], ["Si", 0.1667, 1.0, 0.4917], ["Si", 0.3333, 0.3333, 0.4917], ["Si", 0.5, 0.6667, 0.4917], ["Si", 0.5, 0.1667, 0.4917], ["Si", 0.6667, 0.5, 0.4917], ["Si", 0.8333, 0.8333, 0.4917], ["Si", 0.6667, 1.0, 0.4917], ["Si", 0.8333, 0.3333, 0.4917], ["Si", 0.0, 0.6667, 0.4917], ["Si", 0.0, 0.1667, 0.4917], ["C", 0.1667, 0.6667, 0.4779], ["C", 0.3333, 0.0, 0.4779], ["C", 0.1667, 0.1667, 0.4779], ["C", 0.3333, 0.5, 0.4779], ["C", 0.5, 0.8333, 0.4779], ["C", 0.5, 0.3333, 0.4779], ["C", 0.6667, 0.6667, 0.4779], ["C", 0.8333, 0.0, 0.4779], ["C", 0.6667, 0.1667, 0.4779], ["C", 0.8333, 0.5, 0.4779], ["C", 0.0, 0.8333, 0.4779], ["C", 0.0, 0.3333, 0.4779], ["Si", 0.1667, 0.6667, 0.4364], ["Si", 0.3333, 0.0, 0.4364], ["Si", 0.1667, 0.1667, 0.4364], ["Si", 0.3333, 0.5, 0.4364], ["Si", 0.5, 0.8333, 0.4364], ["Si", 0.5, 0.3333, 0.4364], ["Si", 0.6667, 0.6667, 0.4364], ["Si", 0.8333, 0.0, 0.4364], ["Si", 0.6667, 0.1667, 0.4364], ["Si", 0.8333, 0.5, 0.4364], ["Si", 0.0, 0.8333, 0.4364], ["Si", 0.0, 0.3333, 0.4364], ["C", 1.0, 0.5, 0.4227], ["C", 0.1667, 0.8333, 0.4227], ["C", 0.0, 0.0, 0.4227], ["C", 0.1667, 0.3333, 0.4227], ["C", 0.3333, 0.6667, 0.4227], ["C", 0.3333, 0.1667, 0.4227], ["C", 0.5, 0.5, 0.4227], ["C", 0.6667, 0.8333, 0.4227], ["C", 0.5, 1.0, 0.4227], ["C", 0.6667, 0.3333, 0.4227], ["C", 0.8333, 0.6667, 0.4227], ["C", 0.8333, 0.1667, 0.4227], ["Si", 1.0, 0.5, 0.381], ["Si", 0.1667, 0.8333, 0.381], ["Si", 0.0, 0.0, 0.381], ["Si", 0.1667, 0.3333, 0.381], ["Si", 0.3333, 0.6667, 0.381], ["Si", 0.3333, 0.1667, 0.381], ["Si", 0.5, 0.5, 0.381], ["Si", 0.6667, 0.8333, 0.381], ["Si", 0.5, 1.0, 0.381], ["Si", 0.6667, 0.3333, 0.381], ["Si", 0.8333, 0.6667, 0.381], ["Si", 0.8333, 0.1667, 0.381], ["C", 0.1667, 0.6667, 0.3672], ["C", 0.3333, 0.0, 0.3672], ["C", 0.1667, 0.1667, 0.3672], ["C", 0.3333, 0.5, 0.3672], ["C", 0.5, 0.8333, 0.3672], ["C", 0.5, 0.3333, 0.3672], ["C", 0.6667, 0.6667, 0.3672], ["C", 0.8333, 0.0, 0.3672], ["C", 0.6667, 0.1667, 0.3672], ["C", 0.8333, 0.5, 0.3672], ["C", 0.0, 0.8333, 0.3672], ["C", 0.0, 0.3333, 0.3672], ["H", 0.1667, 0.6667, 0.3436], ["H", 0.3333, 0.0, 0.3436], ["H", 0.1667, 0.1667, 0.3436], ["H", 0.3333, 0.5, 0.3436], ["H", 0.5, 0.8333, 0.3436], ["H", 0.5, 0.3333, 0.3436], ["H", 0.6667, 0.6667, 0.3436], ["H", 0.8333, 0.0, 0.3436], ["H", 0.6667, 0.1667, 0.3436], ["H", 0.8333, 0.5, 0.3436], ["H", 0.0, 0.8333, 0.3436], ["H", 0.0, 0.3333, 0.3436], ["Si", 0.0036, 0.5038, 0.0028], ["Si", 0.1709, 0.8404, 0.9988], ["Si", 0.0069, 0.0082, 0.998], ["Si", 0.1719, 0.3408, 0.9997], ["Si", 0.3333, 0.674, 0.0003], ["Si", 0.3391, 0.1744, 0.9992], ["Si", 0.4988, 0.5059, 0.0003], ["Si", 0.6672, 0.8443, 0.9989], ["Si", 0.4994, 0.0051, 0.0025], ["Si", 0.6727, 0.3391, 0.001], ["Si", 0.8391, 0.6723, 0.9986], ["Si", 0.8356, 0.1698, 0.0029], ["C", 0.1683, 0.6728, 0.0145], ["C", 0.3348, 0.0066, 0.0142], ["C", 0.1712, 0.1731, 0.0131], ["C", 0.3346, 0.5061, 0.0141], ["C", 0.5014, 0.838, 0.0145], ["C", 0.5057, 0.3409, 0.013], ["C", 0.6696, 0.6742, 0.0114], ["C", 0.8372, 0.003, 0.0134], ["C", 0.6688, 0.1721, 0.0153], ["C", 0.8352, 0.5058, 0.0147], ["C", 0.002, 0.8392, 0.0126], ["C", 0.0038, 0.3353, 0.015], ["Si", 0.1672, 0.6682, 0.0555], ["Si", 0.3329, 0.0009, 0.0554], ["Si", 0.1672, 0.1674, 0.0548], ["Si", 0.3332, 0.5007, 0.0554], ["Si", 0.5002, 0.8337, 0.0557], ["Si", 0.501, 0.3344, 0.0552], ["Si", 0.6675, 0.6685, 0.0545], ["Si", 0.8342, 0.9999, 0.0553], ["Si", 0.6669, 0.1679, 0.0563], ["Si", 0.8334, 0.5013, 0.0558], ["Si", 0.0003, 0.8344, 0.0546], ["Si", 0.0011, 0.3333, 0.056], ["C", 0.1667, 0.5, 0.0691], ["C", 0.3333, 0.8333, 0.0691], ["C", 0.1667, 1.0, 0.0691], ["C", 0.3333, 0.3333, 0.0691], ["C", 0.5, 0.6667, 0.0691], ["C", 0.5, 0.1667, 0.0691], ["C", 0.6667, 0.5, 0.0691], ["C", 0.8333, 0.8333, 0.0691], ["C", 0.6667, 1.0, 0.0691], ["C", 0.8333, 0.3333, 0.0691], ["C", 0.0, 0.6667, 0.0691], ["C", 0.0, 0.1667, 0.0691], ["Si", 0.1667, 0.5, 0.1107], ["Si", 0.3333, 0.8333, 0.1107], ["Si", 0.1667, 1.0, 0.1107], ["Si", 0.3333, 0.3333, 0.1107], ["Si", 0.5, 0.6667, 0.1107], ["Si", 0.5, 0.1667, 0.1107], ["Si", 0.6667, 0.5, 0.1107], ["Si", 0.8333, 0.8333, 0.1107], ["Si", 0.6667, 1.0, 0.1107], ["Si", 0.8333, 0.3333, 0.1107], ["Si", 0.0, 0.6667, 0.1107], ["Si", 0.0, 0.1667, 0.1107], ["C", 0.1667, 0.6667, 0.1246], ["C", 0.3333, 0.0, 0.1246], ["C", 0.1667, 0.1667, 0.1246], ["C", 0.3333, 0.5, 0.1246], ["C", 0.5, 0.8333, 0.1246], ["C", 0.5, 0.3333, 0.1246], ["C", 0.6667, 0.6667, 0.1246], ["C", 0.8333, 0.0, 0.1246], ["C", 0.6667, 0.1667, 0.1246], ["C", 0.8333, 0.5, 0.1246], ["C", 0.0, 0.8333, 0.1246], ["C", 0.0, 0.3333, 0.1246], ["Si", 0.1667, 0.6667, 0.1661], ["Si", 0.3333, 0.0, 0.1661], ["Si", 0.1667, 0.1667, 0.1661], ["Si", 0.3333, 0.5, 0.1661], ["Si", 0.5, 0.8333, 0.1661], ["Si", 0.5, 0.3333, 0.1661], ["Si", 0.6667, 0.6667, 0.1661], ["Si", 0.8333, 0.0, 0.1661], ["Si", 0.6667, 0.1667, 0.1661], ["Si", 0.8333, 0.5, 0.1661], ["Si", 0.0, 0.8333, 0.1661], ["Si", 0.0, 0.3333, 0.1661], ["C", 1.0, 0.5, 0.1798], ["C", 0.1667, 0.8333, 0.1798], ["C", 0.0, 0.0, 0.1798], ["C", 0.1667, 0.3333, 0.1798], ["C", 0.3333, 0.6667, 0.1798], ["C", 0.3333, 0.1667, 0.1798], ["C", 0.5, 0.5, 0.1798], ["C", 0.6667, 0.8333, 0.1798], ["C", 0.5, 1.0, 0.1798], ["C", 0.6667, 0.3333, 0.1798], ["C", 0.8333, 0.6667, 0.1798], ["C", 0.8333, 0.1667, 0.1798], ["Si", 1.0, 0.5, 0.2214], ["Si", 0.1667, 0.8333, 0.2214], ["Si", 0.0, 0.0, 0.2214], ["Si", 0.1667, 0.3333, 0.2214], ["Si", 0.3333, 0.6667, 0.2214], ["Si", 0.3333, 0.1667, 0.2214], ["Si", 0.5, 0.5, 0.2214], ["Si", 0.6667, 0.8333, 0.2214], ["Si", 0.5, 1.0, 0.2214], ["Si", 0.6667, 0.3333, 0.2214], ["Si", 0.8333, 0.6667, 0.2214], ["Si", 0.8333, 0.1667, 0.2214], ["C", 0.1667, 0.6667, 0.2353], ["C", 0.3333, 0.0, 0.2353], ["C", 0.1667, 0.1667, 0.2353], ["C", 0.3333, 0.5, 0.2353], ["C", 0.5, 0.8333, 0.2353], ["C", 0.5, 0.3333, 0.2353], ["C", 0.6667, 0.6667, 0.2353], ["C", 0.8333, 0.0, 0.2353], ["C", 0.6667, 0.1667, 0.2353], ["C", 0.8333, 0.5, 0.2353], ["C", 0.0, 0.8333, 0.2353], ["C", 0.0, 0.3333, 0.2353], ["H", 0.1667, 0.6667, 0.2588], ["H", 0.3333, 0.0, 0.2588], ["H", 0.1667, 0.1667, 0.2588], ["H", 0.3333, 0.5, 0.2588], ["H", 0.5, 0.8333, 0.2588], ["H", 0.5, 0.3333, 0.2588], ["H", 0.6667, 0.6667, 0.2588], ["H", 0.8333, 0.0, 0.2588], ["H", 0.6667, 0.1667, 0.2588], ["H", 0.8333, 0.5, 0.2588], ["H", 0.0, 0.8333, 0.2588], ["H", 0.0, 0.3333, 0.2588], ["O", 0.3277, 0.6607, 0.6357], ["Y", 0.654, 0.518, 0.9352], ["N", 0.6691, 0.8315, 0.6438], ["Y", 0.6418, 0.5303, 0.6689], ["O", 0.959, 0.1767, 0.751], ["Si", 0.0959, 0.4293, 0.6611], ["O", 0.1326, 0.2472, 0.8485], ["O", 0.1678, 0.019, 0.705], ["N", 0.8188, 0.1692, 0.9643], ["O", 0.1788, 0.3514, 0.9629], ["O", 0.9796, 0.9714, 0.6407], ["O", 0.6767, 0.0875, 0.6895], ["Y", 0.1051, 0.4318, 0.7271], ["O", 0.5922, 0.0807, 0.8609], ["O", 0.156, 0.8192, 0.6392], ["O", 0.6966, 0.4316, 0.8961], ["Y", 0.4302, 0.1413, 0.8435], ["Y", 0.1798, 0.1705, 0.6687], ["O", 0.119, 0.1171, 0.8999], ["O", 0.8081, 0.5232, 0.6954], ["O", 0.3331, 0.678, 0.9647], ["Y", 0.7726, 0.9695, 0.7271], ["N", 0.6075, 0.345, 0.8241], ["O", 0.6885, 0.1001, 0.7547], ["O", 0.3407, 0.9755, 0.8084], ["Y", 0.609, 0.5018, 0.8594], ["O", 0.1793, 0.659, 0.8965], ["O", 0.2993, 0.5997, 0.8236], ["Si", 0.1993, 0.8109, 0.8827], ["O", 0.5446, 0.6742, 0.8469], ["O", 0.5525, 0.804, 0.74], ["N", 0.5229, 0.5289, 0.7304], ["O", 0.6527, 0.3331, 0.6406], ["Y", 0.5105, 0.1501, 0.6696], ["Y", 0.85, 0.6672, 0.7296], ["Si", 0.8342, 0.1665, 0.6732], ["N", 0.1731, 0.8478, 0.962], ["O", 0.4877, 0.5057, 0.9639], ["O", 0.8341, 0.6578, 0.6392], ["Y", 0.5369, 0.4138, 0.7801], ["O", 0.9067, 0.3407, 0.919], ["Si", 0.8263, 0.889, 0.6616], ["Y", 0.3566, 0.5542, 0.9329], ["O", 0.6644, 0.8796, 0.9627], ["N", 0.5434, 0.8691, 0.8064], ["O", 0.0135, 0.4901, 0.6378], ["O", 0.4837, 0.4917, 0.6377], ["Y", 0.932, 0.8741, 0.8664], ["O", 0.3924, 0.2513, 0.7486], ["Y", 0.0175, 0.1971, 0.9344], ["Y", 0.1566, 0.5103, 0.8586], ["Y", 0.4614, 0.9331, 0.7668], ["O", 0.4486, 0.307, 0.6906], ["O", 0.0191, 0.0297, 0.9617], ["Y", 0.7282, 0.0235, 0.83], ["O", 0.3014, 0.5837, 0.751], ["O", 0.2685, 0.9454, 0.7495], ["O", 0.3796, 0.2898, 0.8725], ["Si", 0.4017, 0.3548, 0.7207], ["O", 0.1942, 0.1849, 0.7953], ["N", 0.3488, 0.9705, 0.8915], ["N", 0.1574, 0.336, 0.642], ["O", 0.697, 0.3425, 0.9628], ["Si", 0.2192, 0.2602, 0.8794], ["N", 0.5679, 0.6202, 0.9036], ["O", 0.8889, 0.0453, 0.6824], ["N", 0.9193, 0.9899, 0.8241], ["O", 0.2258, 0.3024, 0.7169], ["O", 0.8209, 0.1638, 0.638], ["Si", 0.6539, 0.0219, 0.9501], ["O", 0.9322, 0.4194, 0.8503], ["Si", 0.4716, 0.6315, 0.7512], ["O", 0.0775, 0.7447, 0.7137], ["O", 0.4903, 0.9852, 0.6384], ["Si", 0.5876, 0.751, 0.8805], ["Si", 0.512, 0.9761, 0.8911], ["O", 0.9185, 0.3954, 0.7607], ["Y", 0.845, 0.4461, 0.8071], ["N", 0.9904, 0.4826, 0.9663], ["Si", 0.8484, 0.3376, 0.9526], ["Y", 0.444, 0.8018, 0.6677], ["Y", 0.8191, 0.7743, 0.7962], ["Si", 0.2227, 0.9058, 0.7152], ["O", 0.773, 0.5612, 0.7752], ["O", 0.8911, 0.8819, 0.7523], ["O", 0.2079, 0.3901, 0.8969], ["Y", 0.2333, 0.0261, 0.9323], ["O", 0.7448, 0.8978, 0.8761], ["O", 0.3509, 0.1861, 0.9637], ["N", 0.9657, 0.3227, 0.6866], ["O", 0.8144, 0.6775, 0.8425], ["O", 0.1901, 0.5687, 0.6842], ["Y", 0.7652, 0.2897, 0.8822], ["Si", 0.1758, 0.8822, 0.8193], ["Y", 0.0427, 0.664, 0.9369], ["O", 0.3304, 0.1496, 0.6398], ["O", 0.4708, 0.8052, 0.8871], ["Y", 0.1441, 0.0961, 0.7503], ["O", 0.0644, 0.8218, 0.8984], ["N", 0.6464, 0.0631, 0.9152], ["Y", 0.0086, 0.6506, 0.6682], ["N", 0.5268, 0.6161, 0.7878], ["O", 0.7975, 0.7836, 0.6907], ["O", 0.1636, 0.7745, 0.8473], ["O", 0.8293, 0.2203, 0.8029], ["O", 0.8407, 0.6602, 0.9619], ["Si", 0.0936, 0.1149, 0.8231], ["O", 0.0429, 0.8016, 0.7982], ["Si", 0.8483, 0.2225, 0.7669], ["O", 0.1652, 0.0152, 0.8401], ["O", 0.5142, 0.0138, 0.9667], ["O", 0.3614, 0.9263, 0.6962], ["Si", 0.469, 0.6919, 0.8143]]}, "structure_after_r2scan": {"lattice_angstrom": [[9.228, 5.328, 0.0], [-9.228, 5.328, 0.0], [0.0, 0.0, 45.49]], "sites_fractional": [["Si", 0.0014, 0.4961, 0.6004], ["Si", 0.1649, 0.8288, 0.6031], ["Si", 0.9946, 0.9917, 0.6024], ["Si", 0.1655, 0.3331, 0.6038], ["Si", 0.3311, 0.662, 0.6], ["Si", 0.3327, 0.1609, 0.6028], ["Si", 0.494, 0.4959, 0.6022], ["Si", 0.6642, 0.829, 0.6049], ["Si", 0.4966, 0.9942, 0.6018], ["Si", 0.6626, 0.3313, 0.6038], ["Si", 0.8312, 0.6623, 0.6026], ["Si", 0.8296, 0.1644, 0.6018], ["C", 0.1646, 0.6642, 0.5875], ["C", 0.331, 0.9954, 0.5885], ["C", 0.1637, 0.1622, 0.5907], ["C", 0.3295, 0.495, 0.5875], ["C", 0.5008, 0.8306, 0.5885], ["C", 0.497, 0.3296, 0.5888], ["C", 0.665, 0.664, 0.5893], ["C", 0.8308, 0.9969, 0.5896], ["C", 0.6633, 0.1646, 0.5891], ["C", 0.8321, 0.496, 0.5894], ["C", 0.9978, 0.8293, 0.5888], ["C", 0.9979, 0.3287, 0.5883], ["Si", 0.1662, 0.6666, 0.5467], ["Si", 0.3328, 0.9991, 0.5472], ["Si", 0.1661, 0.1661, 0.5479], ["Si", 0.3324, 0.4986, 0.5468], ["Si", 0.501, 0.833, 0.5472], ["Si", 0.4995, 0.3324, 0.5474], ["Si", 0.6664, 0.6666, 0.5477], ["Si", 0.8325, 0.9989, 0.5475], ["Si", 0.6658, 0.1667, 0.5474], ["Si", 0.8327, 0.4991, 0.5474], ["Si", 0.9996, 0.8326, 0.5473], ["Si", 0.0, 0.3325, 0.547], ["C", 0.1667, 0.5, 0.5334], ["C", 0.3333, 0.8333, 0.5334], ["C", 0.1667, 1.0, 0.5334], ["C", 0.3333, 0.3333, 0.5334], ["C", 0.5, 0.6667, 0.5334], ["C", 0.5, 0.1667, 0.5334], ["C", 0.6667, 0.5, 0.5334], ["C", 0.8333, 0.8333, 0.5334], ["C", 0.6667, 1.0, 0.5334], ["C", 0.8333, 0.3333, 0.5334], ["C", 0.0, 0.6667, 0.5334], ["C", 0.0, 0.1667, 0.5334], ["Si", 0.1667, 0.5, 0.4917], ["Si", 0.3333, 0.8333, 0.4917], ["Si", 0.1667, 1.0, 0.4917], ["Si", 0.3333, 0.3333, 0.4917], ["Si", 0.5, 0.6667, 0.4917], ["Si", 0.5, 0.1667, 0.4917], ["Si", 0.6667, 0.5, 0.4917], ["Si", 0.8333, 0.8333, 0.4917], ["Si", 0.6667, 1.0, 0.4917], ["Si", 0.8333, 0.3333, 0.4917], ["Si", 0.0, 0.6667, 0.4917], ["Si", 0.0, 0.1667, 0.4917], ["C", 0.1667, 0.6667, 0.4779], ["C", 0.3333, 0.0, 0.4779], ["C", 0.1667, 0.1667, 0.4779], ["C", 0.3333, 0.5, 0.4779], ["C", 0.5, 0.8333, 0.4779], ["C", 0.5, 0.3333, 0.4779], ["C", 0.6667, 0.6667, 0.4779], ["C", 0.8333, 0.0, 0.4779], ["C", 0.6667, 0.1667, 0.4779], ["C", 0.8333, 0.5, 0.4779], ["C", 0.0, 0.8333, 0.4779], ["C", 0.0, 0.3333, 0.4779], ["Si", 0.1667, 0.6667, 0.4364], ["Si", 0.3333, 0.0, 0.4364], ["Si", 0.1667, 0.1667, 0.4364], ["Si", 0.3333, 0.5, 0.4364], ["Si", 0.5, 0.8333, 0.4364], ["Si", 0.5, 0.3333, 0.4364], ["Si", 0.6667, 0.6667, 0.4364], ["Si", 0.8333, 0.0, 0.4364], ["Si", 0.6667, 0.1667, 0.4364], ["Si", 0.8333, 0.5, 0.4364], ["Si", 0.0, 0.8333, 0.4364], ["Si", 0.0, 0.3333, 0.4364], ["C", 1.0, 0.5, 0.4227], ["C", 0.1667, 0.8333, 0.4227], ["C", 0.0, 0.0, 0.4227], ["C", 0.1667, 0.3333, 0.4227], ["C", 0.3333, 0.6667, 0.4227], ["C", 0.3333, 0.1667, 0.4227], ["C", 0.5, 0.5, 0.4227], ["C", 0.6667, 0.8333, 0.4227], ["C", 0.5, 1.0, 0.4227], ["C", 0.6667, 0.3333, 0.4227], ["C", 0.8333, 0.6667, 0.4227], ["C", 0.8333, 0.1667, 0.4227], ["Si", 1.0, 0.5, 0.381], ["Si", 0.1667, 0.8333, 0.381], ["Si", 0.0, 0.0, 0.381], ["Si", 0.1667, 0.3333, 0.381], ["Si", 0.3333, 0.6667, 0.381], ["Si", 0.3333, 0.1667, 0.381], ["Si", 0.5, 0.5, 0.381], ["Si", 0.6667, 0.8333, 0.381], ["Si", 0.5, 1.0, 0.381], ["Si", 0.6667, 0.3333, 0.381], ["Si", 0.8333, 0.6667, 0.381], ["Si", 0.8333, 0.1667, 0.381], ["C", 0.1667, 0.6667, 0.3672], ["C", 0.3333, 0.0, 0.3672], ["C", 0.1667, 0.1667, 0.3672], ["C", 0.3333, 0.5, 0.3672], ["C", 0.5, 0.8333, 0.3672], ["C", 0.5, 0.3333, 0.3672], ["C", 0.6667, 0.6667, 0.3672], ["C", 0.8333, 0.0, 0.3672], ["C", 0.6667, 0.1667, 0.3672], ["C", 0.8333, 0.5, 0.3672], ["C", 0.0, 0.8333, 0.3672], ["C", 0.0, 0.3333, 0.3672], ["H", 0.1667, 0.6667, 0.3436], ["H", 0.3333, 0.0, 0.3436], ["H", 0.1667, 0.1667, 0.3436], ["H", 0.3333, 0.5, 0.3436], ["H", 0.5, 0.8333, 0.3436], ["H", 0.5, 0.3333, 0.3436], ["H", 0.6667, 0.6667, 0.3436], ["H", 0.8333, 0.0, 0.3436], ["H", 0.6667, 0.1667, 0.3436], ["H", 0.8333, 0.5, 0.3436], ["H", 0.0, 0.8333, 0.3436], ["H", 0.0, 0.3333, 0.3436], ["Si", 0.0021, 0.501, 0.0022], ["Si", 0.1694, 0.8382, 0.9986], ["Si", 0.0048, 0.0053, 0.9983], ["Si", 0.1698, 0.3376, 0.9993], ["Si", 0.3331, 0.6719, 0.9999], ["Si", 0.3387, 0.173, 0.999], ["Si", 0.4971, 0.5037, 0.9998], ["Si", 0.6665, 0.8412, 0.9992], ["Si", 0.4992, 0.0027, 0.0017], ["Si", 0.6715, 0.3367, 0.0007], ["Si", 0.8362, 0.6695, 0.9985], ["Si", 0.8339, 0.1672, 0.0028], ["C", 0.1677, 0.6706, 0.0141], ["C", 0.3347, 0.0047, 0.0137], ["C", 0.1705, 0.1711, 0.0129], ["C", 0.3331, 0.5036, 0.0138], ["C", 0.5005, 0.8363, 0.0143], ["C", 0.5049, 0.3394, 0.0128], ["C", 0.6679, 0.6718, 0.0114], ["C", 0.8361, 0.0012, 0.0136], ["C", 0.6674, 0.1699, 0.0149], ["C", 0.8342, 0.5038, 0.0143], ["C", 0.0005, 0.8366, 0.0125], ["C", 0.0026, 0.3332, 0.0147], ["Si", 0.167, 0.6677, 0.0553], ["Si", 0.3331, 0.0005, 0.0552], ["Si", 0.1671, 0.1672, 0.0548], ["Si", 0.3329, 0.5003, 0.0553], ["Si", 0.4998, 0.8333, 0.0555], ["Si", 0.501, 0.3342, 0.0551], ["Si", 0.6671, 0.668, 0.0546], ["Si", 0.8341, 0.9997, 0.0553], ["Si", 0.6665, 0.1675, 0.056], ["Si", 0.8332, 0.501, 0.0556], ["Si", 0.9999, 0.8338, 0.0546], ["Si", 0.001, 0.3329, 0.0559], ["C", 0.1667, 0.5, 0.0691], ["C", 0.3333, 0.8333, 0.0691], ["C", 0.1667, 1.0, 0.0691], ["C", 0.3333, 0.3333, 0.0691], ["C", 0.5, 0.6667, 0.0691], ["C", 0.5, 0.1667, 0.0691], ["C", 0.6667, 0.5, 0.0691], ["C", 0.8333, 0.8333, 0.0691], ["C", 0.6667, 1.0, 0.0691], ["C", 0.8333, 0.3333, 0.0691], ["C", 0.0, 0.6667, 0.0691], ["C", 0.0, 0.1667, 0.0691], ["Si", 0.1667, 0.5, 0.1107], ["Si", 0.3333, 0.8333, 0.1107], ["Si", 0.1667, 1.0, 0.1107], ["Si", 0.3333, 0.3333, 0.1107], ["Si", 0.5, 0.6667, 0.1107], ["Si", 0.5, 0.1667, 0.1107], ["Si", 0.6667, 0.5, 0.1107], ["Si", 0.8333, 0.8333, 0.1107], ["Si", 0.6667, 1.0, 0.1107], ["Si", 0.8333, 0.3333, 0.1107], ["Si", 0.0, 0.6667, 0.1107], ["Si", 0.0, 0.1667, 0.1107], ["C", 0.1667, 0.6667, 0.1246], ["C", 0.3333, 0.0, 0.1246], ["C", 0.1667, 0.1667, 0.1246], ["C", 0.3333, 0.5, 0.1246], ["C", 0.5, 0.8333, 0.1246], ["C", 0.5, 0.3333, 0.1246], ["C", 0.6667, 0.6667, 0.1246], ["C", 0.8333, 0.0, 0.1246], ["C", 0.6667, 0.1667, 0.1246], ["C", 0.8333, 0.5, 0.1246], ["C", 0.0, 0.8333, 0.1246], ["C", 0.0, 0.3333, 0.1246], ["Si", 0.1667, 0.6667, 0.1661], ["Si", 0.3333, 0.0, 0.1661], ["Si", 0.1667, 0.1667, 0.1661], ["Si", 0.3333, 0.5, 0.1661], ["Si", 0.5, 0.8333, 0.1661], ["Si", 0.5, 0.3333, 0.1661], ["Si", 0.6667, 0.6667, 0.1661], ["Si", 0.8333, 0.0, 0.1661], ["Si", 0.6667, 0.1667, 0.1661], ["Si", 0.8333, 0.5, 0.1661], ["Si", 0.0, 0.8333, 0.1661], ["Si", 0.0, 0.3333, 0.1661], ["C", 1.0, 0.5, 0.1798], ["C", 0.1667, 0.8333, 0.1798], ["C", 0.0, 0.0, 0.1798], ["C", 0.1667, 0.3333, 0.1798], ["C", 0.3333, 0.6667, 0.1798], ["C", 0.3333, 0.1667, 0.1798], ["C", 0.5, 0.5, 0.1798], ["C", 0.6667, 0.8333, 0.1798], ["C", 0.5, 1.0, 0.1798], ["C", 0.6667, 0.3333, 0.1798], ["C", 0.8333, 0.6667, 0.1798], ["C", 0.8333, 0.1667, 0.1798], ["Si", 1.0, 0.5, 0.2214], ["Si", 0.1667, 0.8333, 0.2214], ["Si", 0.0, 0.0, 0.2214], ["Si", 0.1667, 0.3333, 0.2214], ["Si", 0.3333, 0.6667, 0.2214], ["Si", 0.3333, 0.1667, 0.2214], ["Si", 0.5, 0.5, 0.2214], ["Si", 0.6667, 0.8333, 0.2214], ["Si", 0.5, 1.0, 0.2214], ["Si", 0.6667, 0.3333, 0.2214], ["Si", 0.8333, 0.6667, 0.2214], ["Si", 0.8333, 0.1667, 0.2214], ["C", 0.1667, 0.6667, 0.2353], ["C", 0.3333, 0.0, 0.2353], ["C", 0.1667, 0.1667, 0.2353], ["C", 0.3333, 0.5, 0.2353], ["C", 0.5, 0.8333, 0.2353], ["C", 0.5, 0.3333, 0.2353], ["C", 0.6667, 0.6667, 0.2353], ["C", 0.8333, 0.0, 0.2353], ["C", 0.6667, 0.1667, 0.2353], ["C", 0.8333, 0.5, 0.2353], ["C", 0.0, 0.8333, 0.2353], ["C", 0.0, 0.3333, 0.2353], ["H", 0.1667, 0.6667, 0.2588], ["H", 0.3333, 0.0, 0.2588], ["H", 0.1667, 0.1667, 0.2588], ["H", 0.3333, 0.5, 0.2588], ["H", 0.5, 0.8333, 0.2588], ["H", 0.5, 0.3333, 0.2588], ["H", 0.6667, 0.6667, 0.2588], ["H", 0.8333, 0.0, 0.2588], ["H", 0.6667, 0.1667, 0.2588], ["H", 0.8333, 0.5, 0.2588], ["H", 0.0, 0.8333, 0.2588], ["H", 0.0, 0.3333, 0.2588], ["O", 0.3277, 0.6583, 0.6351], ["Y", 0.6475, 0.5113, 0.9348], ["N", 0.6708, 0.8331, 0.6436], ["Y", 0.6415, 0.5377, 0.6692], ["O", 0.9605, 0.1877, 0.7509], ["Si", 0.0995, 0.4331, 0.6606], ["O", 0.1231, 0.2044, 0.8471], ["O", 0.1703, 0.0203, 0.7064], ["N", 0.8164, 0.1639, 0.964], ["O", 0.173, 0.3443, 0.9622], ["O", 0.9805, 0.9727, 0.6402], ["O", 0.6819, 0.093, 0.6899], ["Y", 0.0996, 0.443, 0.7263], ["O", 0.5976, 0.0806, 0.8601], ["O", 0.1581, 0.8191, 0.6386], ["O", 0.6994, 0.4315, 0.8946], ["Y", 0.4259, 0.1241, 0.8409], ["Y", 0.1829, 0.1722, 0.6677], ["O", 0.1232, 0.1121, 0.9012], ["O", 0.8099, 0.5297, 0.6956], ["O", 0.3334, 0.6748, 0.9643], ["Y", 0.7762, 0.9832, 0.7262], ["N", 0.5961, 0.331, 0.8217], ["O", 0.688, 0.1008, 0.7566], ["O", 0.3496, 0.9378, 0.809], ["Y", 0.5928, 0.4766, 0.8579], ["O", 0.1911, 0.655, 0.901], ["O", 0.2899, 0.6092, 0.8189], ["Si", 0.2107, 0.8047, 0.886], ["O", 0.5119, 0.6329, 0.8461], ["O", 0.5717, 0.8035, 0.742], ["N", 0.5148, 0.5313, 0.7259], ["O", 0.6531, 0.3327, 0.6401], ["Y", 0.5112, 0.1529, 0.6687], ["Y", 0.8619, 0.6791, 0.7289], ["Si", 0.8375, 0.1734, 0.6727], ["N", 0.1695, 0.8437, 0.9616], ["O", 0.4845, 0.5026, 0.9635], ["O", 0.8341, 0.6583, 0.639], ["Y", 0.5366, 0.3999, 0.7781], ["O", 0.9011, 0.3337, 0.9183], ["Si", 0.8287, 0.8942, 0.6613], ["Y", 0.3423, 0.5424, 0.9328], ["O", 0.6653, 0.8735, 0.9628], ["N", 0.5786, 0.8514, 0.8057], ["O", 0.0158, 0.4931, 0.6373], ["O", 0.4862, 0.4932, 0.6373], ["Y", 0.9214, 0.8324, 0.8612], ["O", 0.3839, 0.253, 0.7462], ["Y", 0.0113, 0.184, 0.9343], ["Y", 0.1686, 0.5266, 0.8579], ["Y", 0.4637, 0.9159, 0.767], ["O", 0.4401, 0.3063, 0.6886], ["O", 0.0148, 0.0241, 0.962], ["Y", 0.7441, 0.0208, 0.8311], ["O", 0.3058, 0.6075, 0.7476], ["O", 0.2839, 0.9435, 0.7497], ["O", 0.3731, 0.2691, 0.8706], ["Si", 0.3936, 0.3563, 0.7184], ["O", 0.2004, 0.1571, 0.7948], ["N", 0.3576, 0.9684, 0.8926], ["N", 0.157, 0.3355, 0.6417], ["O", 0.6954, 0.3382, 0.9622], ["Si", 0.2139, 0.2443, 0.8781], ["N", 0.5539, 0.6058, 0.9027], ["O", 0.8933, 0.0524, 0.6816], ["N", 0.9168, 0.962, 0.8208], ["O", 0.2188, 0.3069, 0.7152], ["O", 0.8209, 0.167, 0.6377], ["Si", 0.6544, 0.0133, 0.9497], ["O", 0.9442, 0.4347, 0.8502], ["Si", 0.4659, 0.6256, 0.7489], ["O", 0.0853, 0.7474, 0.7135], ["O", 0.4917, 0.987, 0.638], ["Si", 0.5756, 0.7304, 0.878], ["Si", 0.5197, 0.9722, 0.89], ["O", 0.9106, 0.3988, 0.7619], ["Y", 0.8654, 0.4886, 0.8066], ["N", 0.988, 0.4776, 0.9655], ["Si", 0.846, 0.3316, 0.9521], ["Y", 0.4408, 0.8014, 0.6668], ["Y", 0.7638, 0.7685, 0.7916], ["Si", 0.2303, 0.9093, 0.7158], ["O", 0.7645, 0.5713, 0.773], ["O", 0.8922, 0.8895, 0.7521], ["O", 0.2067, 0.3826, 0.8923], ["Y", 0.2383, 0.025, 0.9327], ["O", 0.7384, 0.8642, 0.8709], ["O", 0.353, 0.1853, 0.9634], ["N", 0.9674, 0.3303, 0.6859], ["O", 0.7951, 0.6468, 0.8357], ["O", 0.1927, 0.5731, 0.6834], ["Y", 0.7744, 0.2952, 0.8801], ["Si", 0.1845, 0.8372, 0.8198], ["Y", 0.0336, 0.6603, 0.9376], ["O", 0.3308, 0.1487, 0.6391], ["O", 0.4728, 0.8035, 0.8809], ["Y", 0.1359, 0.1057, 0.7487], ["O", 0.0658, 0.8109, 0.8969], ["N", 0.6562, 0.0462, 0.9139], ["Y", 0.0098, 0.6534, 0.6673], ["N", 0.5009, 0.5884, 0.7854], ["O", 0.8061, 0.7919, 0.6903], ["O", 0.185, 0.7558, 0.8511], ["O", 0.8401, 0.2184, 0.8047], ["O", 0.8341, 0.655, 0.9616], ["Si", 0.0932, 0.0798, 0.8215], ["O", 0.0541, 0.721, 0.8011], ["Si", 0.8483, 0.2272, 0.7691], ["O", 0.1577, 0.9701, 0.8364], ["O", 0.5149, 0.0095, 0.9655], ["O", 0.3644, 0.9307, 0.6952], ["Si", 0.4602, 0.673, 0.8131]]}, "definitions": "The barrier for holes is the channel's valence edge less the insulator's, and that for electrons is the insulator's conduction edge less the channel's. By our own rule, the glass's valence edge passes over one filled level for every 20 anions, which in oxides usually puts it 0.2 to 0.7 eV under the highest, and with nitrogen can put it further. Its conduction edge passes over up to as many empty levels that are spread over fewer than ten atoms.", "run_times": ["r²SCAN and HSE06 on the channel's crystal (8 atoms): 8 s on 16 vCPUs (Intel Xeon).", "melt, quench and vibrations of the glass with PET-MAD, 6 runs (107 atoms): 1,632 to 2,508 s each on 4 vCPUs (AMD EPYC).", "r²SCAN relaxation of the glass in the DFT code, 6 runs (107 atoms): 101 to 307 s each on 16 vCPUs (AMD EPYC, Intel Xeon).", "levels of the glass in the DFT code, once with HSE06 and twice with dielectric-dependent PBE0, 6 runs (107 atoms): 181 to 461 s each on 16 vCPUs (AMD EPYC, Intel Xeon).", "melt and quench of the insulator on the channel with PET-MAD, 10 runs (281 atoms): 1,162 to 1,492 s each on 16 vCPUs (AMD EPYC).", "r²SCAN relaxation of the stack in the DFT code, 10 runs (377 atoms): 168 to 832 s each on 16 vCPUs (AMD EPYC, Intel Xeon)."]}